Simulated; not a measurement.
{"formula": "Ca5Zn2In", "space_group": "I4/mcm", "property": "surface energy and work function", "of": {"face": "(1 0 1)", "termination": "half a plane of Ca, with Ca at 0.22 Å and Zn at 0.78 Å beneath it as cut"}, "method": {"name": "r²SCAN on a slab", "program": "dft", "known_error": "In our r²SCAN tests on four faces of Fe and Ni, work functions were 0.25 to 1.0 eV too low, and Fe's mean surface energy matched measurement; other magnets' are untested."}, "notes": ["The slab was started in the crystal's magnetic order, and no other was tried at the face.", "The surface stress is rough: in our test on one face of a metal, it went from 0.8 to 1.9 N/m with the mesh and the thickness.", "The cut leaves half of one plane on each side, and a face that ends in a whole plane can have very different values.", "The cut breaks 11.6 Ca–Ca (3.64 to 3.97 Å), 8.7 Ca–Zn (3.22 to 3.23 Å), 7.3 Ca–In (3.35 to 3.83 Å) and 1.5 Zn–Zn (2.48 Å) bonds per nm², for the two new faces together.", "The slab is bare and stoichiometric. A learned potential (PET-OMat) chose its cut and starting positions, from which r²SCAN relaxed it. A reconstruction may have been missed, and no other thickness was tried."], "caution": "The crystal's structure or ground state is in some doubt; see the notes after the results.", "values": {"surface_energy_J_per_m2": 0.73, "work_function_eV": 2.75, "tensile_surface_stress_averaged_over_directions_N_per_m": 0.4, "outer_atoms_move_out_from_slab_middle_A": {"Ca": -0.12}}, "structure": {"cell": {"a": 7.972, "c": 15.302}, "sites": [["Ca", "4c", 0, 0, 0], ["Ca", "16l", 0.1759, 0.6759, 0.1444], ["Zn", "8h", 0.3902, 0.8902, 0], ["In", "4a", 0, 0, 0.25]], "relaxed_in": "r²SCAN", "starting_structure": "a calculated one from the Alexandria database", "slab": {"atoms": 64, "thickness_A": 14.1, "surface_cell": {"a": 9.5, "b": 14.74, "gamma": 101.0}}}, "ground_state": {"method": "r²SCAN", "program": "dft", "energy_above_hull_meV_per_atom": 0, "magnetic_order": "ferromagnetic"}, "notes_on_the_results": {"notes": ["Another cut of this face gives 0.73 J/m², as the mean of its two sides.", "The remaining notes are on the crystal's structure and ground state.", "DFT often gives a metal weak moments that the real one lacks, so this one's may not be real."]}, "run_times": {"this_property": ["The learned potential PET-OMat, first guess at the structure, which DFT may not use (16 atoms): 30 s on 4 vCPUs (AMD EPYC).", "The learned potential PET-OMat, screening and relaxations of candidate slabs, 4 runs (at most 96 atoms): from 47 s (1 face) to 3.9 min (14 faces) on 16 vCPUs, summing to 6.5 min.", "r²SCAN relaxation in a fixed cell, 5 runs (spin-polarised, cell with vacuum): from 96 s (32 atoms, 25 k-points, 4 steps) to 15 min (64 atoms, 10 k-points, 6 steps) on 16 vCPUs, summing to 36 min.", "r²SCAN single point, 9 runs (spin-polarised): from 90 s (32 atoms, 49 k-points, cell with vacuum) to 23 min (16 atoms, 504 k-points) on 16 vCPUs, summing to 75 min.", "Together these used 32 vCPU-hours.", "These runs were for 5 cuts of its faces together."]}}